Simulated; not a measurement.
{"material": "YB₂ on Si(110)", "family": "metallic compounds on silicon and germanium", "design": {"semiconductor": "Si", "face": "(110)", "contact": "YB2"}, "name": "YB₂ on Si(110)", "semiconductor": "Si", "semiconductor_face": "(110)", "contact": "YB2", "contact_structure": "relaxed from COD 1510853", "contact_space_group": "P6/mmm", "spin": "none, so any magnetic order is left out", "terminating_element": null, "segregated_element": null, "method": "Periodic cells of alternating semiconductor and contact, each with two interfaces and its own orientation of the contact, which takes the strain. The learned potential PET-MAD chose each cell's endings and arrangement. Our DFT code then relaxed all but the semiconductor's middle in r²SCAN (PAW, 480 eV). A barrier joins r²SCAN's Fermi level to the bulk's HSE06 band edges through the electrostatic potential in that middle, with spin–orbit coupling in the valence edge. It and the interface energy are means of the cell's two interfaces. The interface energy is against the bulk semiconductor and the strained contact, whose strain energy is the learned potential's, at the chemical potentials given, which are in the middle of any range that is left free, and against the pure element for any added atoms. That with no reservoir has each cell at the potentials that favour it least, of those that the two crystals allow. A relaxation has settled once its forces are under 0.12 eV/Å and the next step promises under 0.03 eV, or once they are under 0.35 eV/Å and two steps have gained under 0.03 eV.", "check_against_measurements": {"summary": "This method failed its comparison with measurements on such contacts. Against published barriers of 12 compound contacts on Si and Ge, half of them sputtered nitrides and most with one reading, it was 0.30 eV off (root mean square). The difference between two contacts was 0.36 eV off, which is worse than the 0.26 eV of predicting none, and had the right sign in only 7 of 18 pairs that differ by 0.2 eV or more. Three of the nitrides, including the worst miss, had an amorphous layer at the interface, which the calculation lacks, but it fails without them too. SiGe and interface energies are unchecked. So these values are this method's, and aren't known to be a real contact's.", "properties": {}}, "notes": ["with one cell, the barrier is that of the arrangement found, and another search could give a different one", "every interface is clean and at 0 K; the search lets the outer 3 to 4 Å of each crystal mix, which for a reactive metal can take up most or all of the contact, as that may be only 11 Å thick", "the search is short and can miss the lowest arrangement, and the barriers have no image lowering or band bending", "the k-mesh is shifted to leave out the zone's centre, so states at a band's very edge aren't sampled; a negative barrier means that the Fermi level lies in the band, and its size is rough", "VASP supplied the band edges' small steps from the k-mesh to the true extrema, and the spin–orbit shift"], "electron_barrier_eV": 0.45, "hole_barrier_eV": 0.67, "hse06_band_gap_eV": 1.12, "interface_energy_J_per_m2": 1.07, "interface_energy_with_no_reservoir_J_per_m2": 1.19, "values_are": "means over the cells", "cells_without_a_result": 0, "barrier_standard_error_eV": 0.14, "barrier_standard_error_is": "from the 0.14 eV by which such a contact's cells usually scatter", "chemical_potentials_against_the_elements_eV": {"Si": 0.0, "Y": -0.96, "B": -0.48}, "cells": [{"contact_face": "(10-11)", "contact_strains_percent": [1.0, -2.0], "area_angstrom2": 62.8, "formula": "B48Si77Y25", "electron_barrier_eV": 0.45, "hole_barrier_eV": 0.67, "interface_energy_J_per_m2": 1.07, "k_mesh": [4, 4, 1], "largest_force_eV_per_angstrom": 0.118, "relaxation_settled": true, "thickest_mixed_layer_angstrom": 0.6, "contact_atoms": 73, "contact_atoms_over_3.6_angstrom_from_the_semiconductors": 48, "structure_from_the_learned_potential": {"lattice_angstrom": [[3.846, 5.44, 0.0], [-7.693, 5.44, 0.0], [4.74, -1.442, 39.05]], "species": ["B", "B", "B", "B", "Y", "Y", "Y", "Y", "B", "B", "B", "B", "B", "B", "B", "B", "Y", "Y", "B", "Y", "B", "B", "Y", "B", "Si", "Si", "Si", "Si", "Si", "Si", "Si", "Si", "Si", "Si", "Si", "Si", "Si", "Si", "Si", "Si", "Si", "Si", "Si", "Si", "Si", "Si", "Si", "Si", "Si", "Si", "Si", "Si", "Si", "Si", "Si", "Si", "Si", "Si", "Si", "Si", "Si", "Si", "Si", "Si", "Si", "Si", "Si", "Si", "Si", "Si", "Si", "Si", "Si", "Si", "Si", "Si", "Si", "Si", "Si", "Si", "Si", "Si", "Si", "Si", "Si", "Si", "Si", "Si", "Si", "Si", "Si", "Si", "Si", "Si", "Si", "Si", "Si", "Y", "Si", "Si", "Si", "Si", "B", "B", "Y", "Y", "Y", "B", "B", "Y", "B", "B", "B", "B", "B", "B", "B", "B", "Y", "Y", "Y", "Y", "B", "B", "B", "B", "B", "B", "B", "B", "Y", "Y", "Y", "Y", "B", "B", "B", "B", "B", "B", "B", "B", "Y", "Y", "Y", "Y", "B", "B", "B", "B"], "cartesian_positions_angstrom": [[1.728, 4.245, -16.672], [-0.21, 1.527, -16.656], [-1.164, 8.333, -16.624], [-3.092, 5.62, -16.609], [-3.326, 9.873, -16.291], [-2.375, 3.06, -16.272], [-5.257, 7.151, -16.278], [-0.451, 5.766, -16.247], [2.217, 5.932, -15.914], [0.296, 3.188, -15.91], [-4.494, 4.592, -15.882], [-2.579, 7.296, -15.842], [-0.615, 3.812, -14.502], [-5.434, 5.215, -14.477], [1.31, 6.553, -14.46], [-3.475, 7.964, -14.421], [2.037, 4.081, -13.988], [-0.8, 8.105, -13.866], [-1.992, 2.719, -13.801], [0.087, 1.36, -13.776], [-2.993, 9.663, -13.739], [-0.036, 5.415, -13.709], [-2.701, 5.427, -13.692], [-4.86, 6.998, -13.653], [-5.327, 5.346, -12.471], [-0.062, 4.444, -11.894], [-1.941, 2.984, -11.8], [-5.623, 7.935, -11.731], [-3.682, 9.472, -11.688], [-2.038, 7.826, -11.349], [-4.043, 3.923, -11.155], [-1.9, 1.497, -9.823], [-0.023, 0.04, -9.771], [0.085, 5.478, -9.721], [-5.765, 6.808, -9.643], [-1.926, 6.657, -9.402], [-3.896, 5.402, -9.381], [-3.851, 9.563, -7.772], [-1.886, 2.739, -7.776], [0.039, 4.12, -7.769], [1.931, 2.747, -7.726], [-1.959, 8.146, -7.608], [-3.863, 4.009, -7.555], [-1.93, 6.779, -5.724], [-5.77, 6.811, -5.791], [-1.905, 1.379, -5.815], [-3.854, 5.444, -5.72], [0.001, 0.002, -5.798], [0.015, 5.444, -5.799], [-3.846, 4.08, -3.846], [-3.846, 9.519, -3.846], [0.0, 4.08, -3.846], [-1.923, 8.159, -3.846], [1.923, 2.72, -3.846], [-1.923, 2.72, -3.846], [-1.923, 6.8, -1.923], [-5.77, 6.8, -1.923], [-1.923, 1.36, -1.923], [-3.846, 5.44, -1.923], [0.0, 0.0, -1.923], [0.0, 5.44, -1.923], [-3.846, 4.08, 0.0], [-3.846, 9.519, 0.0], [0.0, 4.08, 0.0], [-1.923, 8.159, 0.0], [1.923, 2.72, 0.0], [-1.923, 2.72, 0.0], [-1.923, 6.8, 1.923], [-5.77, 6.8, 1.923], [-1.923, 1.36, 1.923], [-3.846, 5.44, 1.923], [0.0, 0.0, 1.923], [0.0, 5.44, 1.923], [-3.846, 4.08, 3.846], [-3.846, 9.519, 3.846], [0.0, 4.08, 3.846], [-1.923, 8.159, 3.846], [1.923, 2.72, 3.846], [-1.923, 2.72, 3.846], [-1.952, 6.782, 5.77], [-5.758, 6.792, 5.77], [-1.915, 1.381, 5.771], [-3.863, 5.394, 5.82], [0.0, 0.009, 5.774], [0.002, 5.474, 5.729], [0.044, 4.084, 7.6], [-1.903, 2.77, 7.682], [-5.738, 8.16, 7.688], [-3.835, 9.535, 7.7], [-1.986, 8.087, 7.721], [-3.907, 4.031, 7.798], [-0.001, 5.554, 9.401], [-2.177, 6.62, 9.565], [-1.802, 1.413, 9.594], [-5.759, 6.84, 9.629], [-7.614, 5.418, 9.664], [-4.024, 5.246, 9.862], [-0.335, 7.953, 11.043], [0.006, 4.634, 11.48], [-3.465, 9.425, 11.511], [-1.48, 2.808, 11.526], [-5.442, 8.11, 11.63], [-0.612, 5.713, 13.211], [-2.577, 3.064, 13.235], [2.149, 5.831, 13.311], [-2.769, 7.247, 13.345], [-4.707, 4.626, 13.383], [-5.435, 7.182, 13.404], [-3.486, 9.882, 13.474], [0.221, 3.105, 13.71], [-0.107, 7.444, 13.819], [-2.02, 4.703, 13.953], [-6.799, 6.059, 14.116], [-4.858, 8.823, 14.175], [-1.004, 8.076, 15.402], [-2.917, 5.357, 15.424], [-0.041, 1.254, 15.537], [1.91, 4.032, 15.545], [-0.242, 5.536, 15.827], [-2.193, 2.781, 15.834], [-5.043, 6.872, 15.894], [-3.112, 9.587, 15.918], [-4.327, 4.316, 16.182], [-2.4, 7.036, 16.186], [2.399, 5.687, 16.272], [0.455, 2.978, 16.31], [1.484, 6.332, 17.786], [-0.436, 3.609, 17.793], [-5.234, 4.962, 17.784], [-3.312, 7.679, 17.786], [-2.585, 5.126, 18.139], [-0.663, 7.847, 18.137], [2.221, 3.77, 18.193], [0.297, 1.05, 18.193], [-1.86, 2.574, 18.56], [0.064, 5.294, 18.559], [-4.729, 6.643, 18.565], [-2.807, 9.362, 18.571], [-2.754, 3.205, 20.075], [-0.831, 5.927, 20.079], [-5.637, 7.284, 20.099], [-3.714, 10.003, 20.104], [-2.978, 7.443, 20.471], [-4.901, 4.723, 20.468], [1.828, 6.087, 20.486], [-0.094, 3.369, 20.49], [-2.249, 4.887, 20.857], [-0.328, 7.606, 20.85], [2.562, 3.531, 20.883], [0.634, 0.805, 20.882]]}, "structure_relaxed_in_r2scan": {"lattice_angstrom": [[3.846, 5.44, 0.0], [-7.693, 5.44, 0.0], [4.728, -1.408, 39.02]], "species": ["B", "B", "B", "B", "Y", "Y", "Y", "Y", "B", "B", "B", "B", "B", "B", "B", "B", "Y", "Y", "B", "Y", "B", "B", "Y", "B", "Si", "Si", "Si", "Si", "Si", "Si", "Si", "Si", "Si", "Si", "Si", "Si", "Si", "Si", "Si", "Si", "Si", "Si", "Si", "Si", "Si", "Si", "Si", "Si", "Si", "Si", "Si", "Si", "Si", "Si", "Si", "Si", "Si", "Si", "Si", "Si", "Si", "Si", "Si", "Si", "Si", "Si", "Si", "Si", "Si", "Si", "Si", "Si", "Si", "Si", "Si", "Si", "Si", "Si", "Si", "Si", "Si", "Si", "Si", "Si", "Si", "Si", "Si", "Si", "Si", "Si", "Si", "Si", "Si", "Si", "Si", "Si", "Si", "Y", "Si", "Si", "Si", "Si", "B", "B", "Y", "Y", "Y", "B", "B", "Y", "B", "B", "B", "B", "B", "B", "B", "B", "Y", "Y", "Y", "Y", "B", "B", "B", "B", "B", "B", "B", "B", "Y", "Y", "Y", "Y", "B", "B", "B", "B", "B", "B", "B", "B", "Y", "Y", "Y", "Y", "B", "B", "B", "B"], "cartesian_positions_angstrom": [[1.73, 4.224, -16.661], [-0.203, 1.508, -16.647], [-1.171, 8.324, -16.62], [-3.088, 5.597, -16.601], [-3.338, 9.853, -16.28], [-2.38, 3.041, -16.262], [-5.262, 7.138, -16.285], [-0.453, 5.747, -16.24], [2.217, 5.919, -15.892], [0.292, 3.174, -15.897], [-4.501, 4.576, -15.864], [-2.579, 7.277, -15.841], [-0.622, 3.787, -14.518], [-5.435, 5.196, -14.446], [1.323, 6.542, -14.472], [-3.479, 7.925, -14.437], [2.014, 4.049, -13.939], [-0.781, 8.081, -13.865], [-1.98, 2.706, -13.797], [0.091, 1.319, -13.772], [-3.019, 9.623, -13.744], [-0.045, 5.426, -13.705], [-2.683, 5.399, -13.692], [-4.835, 6.964, -13.67], [-5.321, 5.355, -12.428], [-0.123, 4.522, -11.88], [-1.935, 2.992, -11.783], [-5.533, 7.836, -11.763], [-3.683, 9.496, -11.69], [-2.074, 7.829, -11.37], [-4.056, 3.897, -11.142], [-1.894, 1.51, -9.803], [-0.025, 0.039, -9.759], [0.084, 5.502, -9.715], [-5.769, 6.806, -9.641], [-1.937, 6.671, -9.412], [-3.902, 5.398, -9.382], [-3.859, 9.562, -7.769], [-1.884, 2.75, -7.771], [0.035, 4.135, -7.769], [1.923, 2.749, -7.724], [-1.962, 8.152, -7.615], [-3.862, 4.016, -7.551], [-1.932, 6.787, -5.729], [-5.77, 6.815, -5.791], [-1.903, 1.385, -5.813], [-3.856, 5.446, -5.718], [-0.0, 0.0, -5.799], [0.015, 5.45, -5.799], [-3.846, 4.08, -3.846], [-3.846, 9.519, -3.846], [0.0, 4.08, -3.846], [-1.923, 8.159, -3.846], [1.923, 2.72, -3.846], [-1.923, 2.72, -3.846], [-1.923, 6.8, -1.923], [-5.77, 6.8, -1.923], [-1.923, 1.36, -1.923], [-3.846, 5.44, -1.923], [0.0, 0.0, -1.923], [0.0, 5.44, -1.923], [-3.846, 4.08, 0.0], [-3.846, 9.519, 0.0], [0.0, 4.08, 0.0], [-1.923, 8.159, 0.0], [1.923, 2.72, 0.0], [-1.923, 2.72, 0.0], [-1.923, 6.8, 1.923], [-5.77, 6.8, 1.923], [-1.923, 1.36, 1.923], [-3.846, 5.44, 1.923], [0.0, 0.0, 1.923], [0.0, 5.44, 1.923], [-3.846, 4.08, 3.846], [-3.846, 9.519, 3.846], [0.0, 4.08, 3.846], [-1.923, 8.159, 3.846], [1.923, 2.72, 3.846], [-1.923, 2.72, 3.846], [-1.954, 6.778, 5.764], [-5.758, 6.798, 5.769], [-1.909, 1.38, 5.773], [-3.865, 5.39, 5.812], [0.006, 0.006, 5.772], [0.005, 5.474, 5.732], [0.047, 4.085, 7.606], [-1.906, 2.772, 7.683], [-5.736, 8.158, 7.692], [-3.828, 9.532, 7.697], [-1.981, 8.076, 7.714], [-3.913, 4.032, 7.782], [0.011, 5.567, 9.4], [-2.174, 6.624, 9.578], [-1.794, 1.404, 9.592], [-5.738, 6.823, 9.62], [-7.602, 5.41, 9.658], [-4.003, 5.23, 9.845], [-0.344, 7.964, 11.035], [-0.038, 4.676, 11.497], [-3.443, 9.422, 11.508], [-1.479, 2.816, 11.528], [-5.366, 8.036, 11.618], [-0.627, 5.74, 13.215], [-2.586, 3.067, 13.25], [2.129, 5.858, 13.31], [-2.765, 7.268, 13.377], [-4.727, 4.641, 13.376], [-5.394, 7.179, 13.42], [-3.513, 9.902, 13.485], [0.232, 3.111, 13.71], [-0.094, 7.444, 13.85], [-2.023, 4.707, 13.983], [-6.814, 6.065, 14.136], [-4.851, 8.826, 14.189], [-1.006, 8.085, 15.397], [-2.917, 5.36, 15.428], [-0.035, 1.254, 15.541], [1.918, 4.039, 15.534], [-0.237, 5.527, 15.832], [-2.173, 2.784, 15.847], [-5.04, 6.864, 15.9], [-3.094, 9.592, 15.931], [-4.32, 4.315, 16.194], [-2.389, 7.033, 16.215], [2.405, 5.688, 16.285], [0.451, 2.983, 16.313], [1.487, 6.332, 17.775], [-0.44, 3.615, 17.798], [-5.235, 4.961, 17.79], [-3.307, 7.684, 17.783], [-2.587, 5.134, 18.139], [-0.657, 7.85, 18.137], [2.222, 3.773, 18.183], [0.295, 1.052, 18.188], [-1.85, 2.575, 18.566], [0.063, 5.296, 18.554], [-4.723, 6.646, 18.57], [-2.811, 9.374, 18.564], [-2.766, 3.216, 20.057], [-0.835, 5.935, 20.068], [-5.646, 7.296, 20.085], [-3.723, 10.018, 20.1], [-2.991, 7.455, 20.475], [-4.91, 4.736, 20.467], [1.812, 6.104, 20.484], [-0.111, 3.382, 20.474], [-2.261, 4.9, 20.838], [-0.334, 7.621, 20.838], [2.545, 3.546, 20.87], [0.623, 0.825, 20.862]]}}], "notes_on_the_results": {"notes": ["the search could add or remove atoms at the chemical potentials given, as if from a reservoir, and the interface energy includes what that gained; had the two crystals been their only source, with pure elements left over, the same cells would give 1.19 J/m², or less if those elements reacted in turn"]}, "run_times": ["structure search with the learned potential PET-MAD, 3 runs (150 to 250 atoms): 814 to 1,530 s each on 16 vCPUs (AMD EPYC).", "r²SCAN relaxation in our DFT code (150 atoms): 71 s on 16 vCPUs (AMD EPYC).", "r²SCAN single point in our DFT code (150 atoms): 206 s on 16 vCPUs (AMD EPYC)."]}